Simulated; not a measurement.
{"subject": "a clean grain boundary", "material": "SnO2 (rutile)", "boundary": "(311) twin boundary", "method": "Plane-wave PAW DFT in our DFT code, at 0 K, without vibrations or spin–orbit coupling. The cell is a periodic bicrystal of 132 atoms, with two equivalent boundaries about 15 Å apart. r²SCAN relaxed its atoms (to 0.01 eV/Å, from a shaken start in place of the program's test for saddles) and its third vector, with the other two held at r²SCAN's bulk lattice. The boundary's energy is the bicrystal's excess over the perfect crystal, on the same k-points in the plane. The work of separation is the energy to part one boundary into two faces in 2 times its repeat, so it has no plastic work and no larger reconstruction. The faces are as the cut leaves them, and may keep part of the boundary. r²SCAN relaxed the faces on a coarser mesh, and their energy is on one as fine as the bicrystal's. The values in HSE06 and PBEsol are single points on r²SCAN's structures, scaled evenly to each method's own bulk volume. The bicrystal's mesh has 8 k-points (6 in HSE06), a Gaussian smearing of 0.01 eV is extrapolated to none, and the smooth cutoff's middle is 540 eV in r²SCAN, 510 eV in HSE06 and 510 eV in PBEsol. The search for lower electronic states was on for these energies.", "search": "Potentials only proposed the structures. 5,432 trials, many with annealing, varied the grains' slide and the boundary's number of atoms, in one coincidence cell alone, at the crystal's own composition. Most ran on the learned potential NEP89, and the learned potential PET-MAD ranked the best. The first two searches, which were independent, ended on the same energy. No other form came close on the potential, and r²SCAN relaxed this one. The cut is the weakest that the potential found among 116 flat and wavy ones, with the two weakest compared in r²SCAN.", "lab_check": "Too few measurements could be compared to pass or fail our energies of oxides' boundaries. The mean error of r²SCAN was 0.83 J/m² for 2 loosely measured polycrystals, MgO and Al₂O₃ (45% of their size). Two or three ordered boundaries stood for each.", "our_tests": "These are of samples from all our crystals. Of 62 boundaries searched again, about three times as long and from other seeds, 4 fell by 3 to 5% in energy and no other by over 1%. In 30, grains 1.7 times as thick changed the energy by 1.3% on average (at most 6.5%), and the excess volume by 0.03 Å (10% of its mean). Relaxing 13 again, with no symmetry and the program's own tolerances and test for saddles, left 12 within 0.5%, while one grain of the other transformed. On six, VASP's r²SCAN was within 3% of our DFT code's in the work of separation, and in the energy within 4%, or 0.003 J/m² for a twin of 0.02.", "doubts": ["Its work of separation is an upper bound, as a larger repeat or a further search may find a weaker cut."], "geometry": {"relation": "The upper grain is the lower one turned by 180° about the boundary's normal.", "disorientation_deg": 62, "lower_grain's_directions": {"x": "[01-1]"}, "r²SCAN_lattice_constants_A": [4.76, 4.76, 3.201], "in_series": ["twins by 180° about the boundary's normal"]}, "boundary_energy_J_m2": {"r²SCAN": 1.035, "HSE06": 1.028, "PBEsol": 0.924}, "work_of_separation_J_m2": {"r²SCAN": 2.5, "HSE06": 2.23, "PBEsol": 2.2}, "agreement": "The methods agree on the sign of the boundary's energy, and span 11% of r²SCAN's value. The methods agree on the sign of the work of separation, and span 12% of r²SCAN's value.", "r²SCAN_plain_faces": {"about": "r²SCAN relaxed the perfect crystal's slab, 14 Å thick or more and in its smallest repeat, at the flat cut on this plane that the potential found weakest. Where the grains' planes differ, it's the mean of their two slabs. Those faces may be polar, and then lie far above the reconstructed ones that a real crystal would have. The work to those faces is the work of that cleaving less the boundary's energy.", "work_of_cleaving_the_perfect_crystal_J_m2": 3.5, "work_of_separation_to_those_faces_J_m2": 2.47}, "r²SCAN_form": {"about": "A bond joins unlike atoms within 2.58 Å, so any between like atoms go uncounted. An atom is disturbed if its nearest shells, of twelve or more atoms, lie, as a root mean square, over a tenth of the shortest bond from their places in either grain. A hole's radius is the distance from its middle to the nearest nucleus. Counts are for one boundary.", "excess_volume_A3_per_A2": 0.14, "repeat_in_coincidence_cells": 1, "repeat's_area_A2": 53.2, "the_boundary's_plane_is": "no mirror or glide plane", "disturbed_atoms_per_nm2": 43.2, "net_bonds_missing_per_nm2": 0.0, "bonds_cut_in_separation_per_nm2": 16.9, "shortest_distances_A": {"bicrystal": {"O–O": 2.57, "O–Sn": 1.94, "Sn–Sn": 2.9}, "bulk": {"O–O": 2.61, "O–Sn": 2.06, "Sn–Sn": 3.2}}, "roomiest_hole's_radius_A": {"bicrystal": 2.08, "bulk": 1.9}}, "r²SCAN_sites": {"about": "The 12 most disturbed of the boundary's unlike sites, and then the bulk's.", "columns": ["element", "height_over_the_boundary_A", "in_each_repeat", "bonds", "shortest_bond_A", "mean_bond_A", "voronoi_volume_A3", "bader_charge_e"], "rows": [["O", 0.07, 1, 2, 1.94, 1.94, 15.4, -1.3], ["O", -0.64, 1, 3, 2.06, 2.09, 13.7, -1.29], ["O", 1.34, 1, 3, 2.04, 2.09, 14.0, -1.28], ["Sn", 1.11, 1, 6, 2.04, 2.08, 9.3, 2.58], ["Sn", -0.34, 1, 6, 2.0, 2.11, 9.5, 2.59], ["O", 0.01, 1, 4, 2.11, 2.21, 13.2, -1.33], ["O", 0.82, 1, 3, 2.02, 2.06, 14.0, -1.3], ["O", 0.61, 1, 3, 2.05, 2.08, 14.6, -1.31], ["Sn", 0.56, 1, 6, 2.0, 2.08, 9.3, 2.56], ["Sn", -0.98, 1, 6, 1.94, 2.07, 9.0, 2.62], ["O", -1.31, 1, 3, 2.07, 2.11, 15.1, -1.28], ["O", -0.89, 1, 3, 2.05, 2.08, 14.8, -1.28], ["Sn", "bulk", null, 6, 2.06, 2.06, 9.0, 2.63], ["O", "bulk", null, 3, 2.06, 2.06, 13.6, -1.31]]}, "band_edges_eV": {"about": "The bicrystal's levels are of its sampled k-points alone, which can miss their extremes by tenths of an eV, and a level within about 0.05 eV of an edge can't be told from it. The grains' edges are the perfect crystal's, aligned by the potentials at the atoms in their middles, and where the grains differ, the edge nearer to midgap is taken, and their offset alone narrows the cell's gap. A level beyond its edge, or a gap wider than the crystal's, comes from that sampling or the thin grains, and means only that no level was found in the gap there.", "r²SCAN": {"gap": 1.48, "the_perfect_crystal's_gap": 1.78, "highest_filled_level_over_the_valence_edge": 0.24, "lowest_empty_level_over_the_conduction_edge": -0.03}, "HSE06": {"gap": 2.58, "the_perfect_crystal's_gap": 2.93, "highest_filled_level_over_the_valence_edge": 0.28, "lowest_empty_level_over_the_conduction_edge": -0.04}, "PBEsol": {"gap": 0.75, "the_perfect_crystal's_gap": 0.92, "highest_filled_level_over_the_valence_edge": 0.14, "lowest_empty_level_over_the_conduction_edge": 0.0, "upper_grain's_edges_over_the_lower's": 0.03}}, "r²SCAN_structure": {"about": "The relaxed bicrystal, in Cartesian Å. One boundary lies at z = 15.12, and the other at about -1.", "cell": [[5.736, 0.0, 0.0], [0.378, 9.281, 0.0], [2.589, 4.382, 30.236]], "atoms": ["O 3.96 5.13 0.24", "Sn 3.96 7.20 0.34", "O 3.82 9.29 0.64", "O 1.37 4.78 0.67", "Sn 2.96 3.66 1.38", "O 4.58 2.47 1.42", "O 2.27 7.43 1.57", "Sn 2.13 9.45 1.78", "O 5.10 7.10 2.07", "O 1.74 2.22 2.10", "Sn 1.05 5.96 2.33", "O 6.19 9.67 2.93", "O 2.71 4.85 2.97", "Sn 5.74 2.44 3.16", "O 5.57 4.50 3.22", "O 3.34 9.36 3.47", "Sn 5.02 8.21 3.81", "O 0.96 7.04 4.15", "O 4.05 2.68 4.30", "Sn 3.98 4.75 4.55", "O 3.85 6.79 4.72", "O 1.18 2.38 4.85", "Sn 2.87 1.21 5.19", "O 4.93 9.36 5.54", "O 2.32 4.95 5.77", "Sn 2.13 7.00 5.84", "O 2.04 9.05 6.03", "O 5.19 4.66 6.17", "Sn 1.12 3.49 6.58", "O 2.78 2.32 6.92", "O 6.21 7.22 7.05", "Sn 6.11 9.28 7.24", "O 5.64 2.06 7.42", "O 3.33 6.96 7.55", "Sn 5.00 5.79 7.89", "O 0.92 4.62 8.30", "O 4.45 9.51 8.44", "Sn 3.98 2.28 8.63", "O 3.80 4.34 8.70", "O 1.56 9.20 8.93", "Sn 3.24 8.07 9.28", "O 4.93 6.90 9.62", "O 2.26 2.49 9.75", "Sn 2.13 4.54 9.92", "O 2.07 6.60 10.17", "O 5.16 2.24 10.32", "Sn 1.47 10.35 10.66", "O 3.15 9.20 11.00", "O 6.27 4.78 11.25", "Sn 6.11 6.84 11.31", "O 3.41 4.43 11.50", "O 6.04 8.89 11.54", "Sn 5.07 3.32 12.14", "O 4.38 7.06 12.37", "O 6.75 2.18 12.40", "Sn 4.36 9.11 12.69", "O 4.22 11.13 12.90", "O 1.54 6.81 13.05", "Sn 3.16 5.62 13.09", "O 4.74 4.50 13.80", "O 2.67 9.28 13.83", "Sn 2.15 2.08 14.13", "O 2.15 4.16 14.23", "O 5.33 8.63 14.48", "Sn 1.52 7.95 14.78", "O 3.31 6.44 15.13", "O 6.69 11.01 15.19", "Sn 3.59 4.38 15.67", "O 3.51 2.33 15.73", "O 6.21 6.67 15.94", "Sn 4.48 7.83 16.22", "O 2.63 8.66 16.45", "O 5.23 4.08 16.78", "Sn 5.63 11.27 16.81", "O 5.63 9.22 17.17", "O 2.31 4.46 17.26", "Sn 6.33 5.55 17.65", "O 4.55 6.61 17.90", "O 7.30 11.07 18.07", "Sn 7.39 9.03 18.27", "O 4.44 11.38 18.54", "O 7.45 6.98 18.55", "Sn 2.38 3.23 18.93", "O 6.45 4.39 19.34", "O 3.37 8.80 19.39", "Sn 3.44 6.74 19.64", "O 3.57 4.68 19.82", "O 6.22 9.11 19.96", "Sn 4.55 10.26 20.28", "O 2.87 11.39 20.67", "O 5.14 6.52 20.80", "Sn 5.24 4.46 21.00", "O 5.73 11.69 21.16", "O 2.28 6.83 21.32", "Sn 6.32 7.97 21.67", "O 4.64 9.12 22.01", "O 6.92 4.25 22.18", "Sn 7.41 11.47 22.35", "O 7.51 9.42 22.52", "O 4.07 4.54 22.69", "Sn 2.38 5.69 23.04", "O 6.42 6.83 23.38", "O 3.35 11.25 23.54", "Sn 3.46 9.20 23.70", "O 3.56 7.14 23.91", "O 6.21 11.55 24.04", "Sn 4.53 12.69 24.43", "O 2.48 4.55 24.75", "O 5.14 8.98 24.88", "Sn 5.26 6.92 25.07", "O 5.33 4.86 25.32", "O 7.98 9.28 25.37", "Sn 6.32 10.43 25.77", "O 6.99 6.68 26.16", "O 4.64 11.56 26.16", "Sn 7.05 4.63 26.44", "O 7.52 11.88 26.63", "O 4.16 7.06 26.80", "Sn 8.11 8.11 27.06", "O 6.39 9.20 27.45", "O 3.08 4.44 27.53", "Sn 3.45 11.68 27.89", "O 3.48 9.58 27.93", "O 6.07 5.01 28.25", "Sn 4.23 5.84 28.48", "O 8.23 6.99 28.77", "O 5.19 11.34 28.98", "Sn 5.12 9.29 29.03", "O 8.13 11.94 29.51", "O 5.39 7.22 29.58", "Sn 7.18 5.71 29.93", "O 3.37 5.04 30.23"]}, "run_times": ["search for the boundary's low forms, on the learned potential NEP89 (in LAMMPS) and the learned potential PET-MAD, 4 runs: 1,405 to 1,828 s each on 16 vCPUs (AMD EPYC).", "r²SCAN relaxation of the bulk, in our DFT code (6 atoms): 7 s on 16 vCPUs (AMD EPYC).", "r²SCAN relaxation of one form of the boundary, with single points of it and of the perfect crystal, in our DFT code (132 atoms): 157 s on 16 vCPUs (AMD EPYC).", "r²SCAN single points of the bicrystal and the perfect crystal, in our DFT code (132 atoms): 201 s on 16 vCPUs (AMD EPYC).", "search for the weakest cut, on the learned potential PET-MAD, 2 runs (132 to 264 atoms): 249 to 805 s each on 16 vCPUs (AMD EPYC).", "r²SCAN relaxation and single point of the cleaved cell, in our DFT code, 2 runs (66 to 132 atoms): 83 to 277 s each on 16 vCPUs (AMD EPYC).", "r²SCAN relaxation and single point of the cleaved cell, in our DFT code, 2 runs (264 atoms): 32 to 38 s each on one H100.", "HSE06 relaxation of the bulk, in our DFT code (6 atoms): 44 s on 16 vCPUs (AMD EPYC).", "HSE06 single points of the bicrystal and the perfect crystal, in our DFT code (132 atoms): 65 s on one H100.", "HSE06 single point of the cleaved cell, in our DFT code (264 atoms): 143 s on one H100.", "PBEsol relaxation of the bulk, in our DFT code (6 atoms): 8 s on 16 vCPUs (AMD EPYC).", "PBEsol single points of the bicrystal and the perfect crystal, in our DFT code (132 atoms): 216 s on 16 vCPUs (AMD EPYC).", "PBEsol single point of the cleaved cell, in our DFT code (264 atoms): 29 s on one H100.", "search for the perfect crystal's weakest flat cut, on the learned potential PET-MAD (66 atoms): 124 s on 8 vCPUs (AMD EPYC)."]}